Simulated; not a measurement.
{"material": "amorphous SiO₂/largely crystalline HfO₂ with an oxide layer of Tm", "family": "dipole layers between amorphous silica and largely crystalline hafnia", "design": {"dopant": "Tm", "codopant": null, "share": 50}, "added_cations_1e14_per_cm2": {"Tm": 7.26}, "method": "Learned potentials made this structure. NEP89 quenched the two films, and PET-MAD relaxed them, and then, with every mass set to 25 u, melted the middle of the stack at 5000 K, held it at 3200 K for 4.5 ps, cooled it to 1400 K in 9 ps and then to 100 K, and relaxed it. r²SCAN in our DFT code at 500 eV (PAW, Γ point, dipole correction) then relaxed it for up to 12 steps, towards 0.12 eV/Å. Atoms tagged 0 stayed where the potentials put them, and those tagged 2 moved as one body. The undoped stacks' and crystalline oxides' values were calculated beforehand in our DFT code, with the same PAW files. A threshold shift is the vacuum step of a blank, which is the same stack with a layer of HfO₂, less this stack's. The learned potential is poor for open 4f shells, so it melted Lu in place of Tm, and only the DFT relaxation tells the two apart. There Tm is trivalent, with its 4f electrons held in the core, so their levels are left out of the gap.", "check_against_measurements": "This method missed its check: for six elements, differences between mean shifts were 0.32 V off, where 0.25 was allowed and predicting no change gives 0.44. That supports a large change's direction, and not its size. The other quantities are unchecked. No measured shift was compared for Tm.", "limits": "There is no silicon channel, gate metal or fixed charge, and the layer was put at the interface by hand. The potentials have no explicit long-range electrostatics. PET-MAD's energies favour large dipoles more than r²SCAN's do, so it probably exaggerates differences between layers. The slab's free faces can set its gap. The melt's height is fixed by an assumed volume for each oxide, which the added thickness mostly repeats.", "note": "This is one small glass. Its step scatters from glass to glass by 0.6 to 1.2 V, depending on the layer, so only the mean of many is a prediction. A state's shares are as our DFT code divides it among the atoms, and another division would give other shares.", "caution": "Some of these results are doubtful; see the notes after them.", "zero_of_the_shifts": "The blank only adds HfO₂ to HfO₂, which should shift nothing, yet its vacuum step lies 0.26 ± 0.05 V from that of the stack with no layer, for an unknown cause. So the zero of these shifts is unsure by about that much, and those from the blank were mostly more negative than the measured ones.", "threshold_shift_of_all_cells_V": {"mean": -0.266, "standard_error": 0.083, "cells": 126, "mean_from_the_stack_with_no_layer": -0.01}, "r2SCAN": {"vacuum_step_hafnia_less_silica_eV": -1.455, "slab_gap_eV": 4.333, "highest_filled_state_shares": {"O": 0.92, "Si": 0.0, "Hf": 0.01, "Tm": 0.06}, "lowest_empty_state_shares": {"O": 0.39, "Si": 0.0, "Hf": 0.61, "Tm": 0.0}, "threshold_shift_V": -0.544, "largest_force_left_eV_per_angstrom": 0.11, "dopants": {"Tm": {"effective_coordination_number": 4.88, "oxygen_bond_angstrom": 2.19, "share_of_its_oxygens_on_Si": 0.42, "share_of_its_oxygens_on_Hf": 0.64}}, "Si_O_Si_bridges": 40, "oxygens_on_one_Si": 16, "O_O_bonds": 0}, "HSE06_on_that_structure": {"vacuum_step_hafnia_less_silica_eV": -1.565, "slab_gap_eV": 5.357}, "structure_from_the_learned_potentials": {"cell_angstrom": [10.5, 10.5, 29.0], "elements": "O O O O Si O O Si O O O Si O O Si O O Si O O O O O O O O O O Si O Si O Si O O Si O Si O O O O Si O Si O O Si O O Si Si Si O O Si O O O O O Si Si O Si Si O Si Si Si O O O O O O O O O O O Hf Hf O Hf Hf O O O O O O O O O O O O O Hf O Hf O Hf O O O Hf O O O O Hf O O O O O Hf O Hf O Hf Hf Hf Hf Hf Hf Hf Hf O O O Hf Hf O O Hf O O O Hf O Hf O O Tm O O Tm O Tm O O Tm O O Tm Tm O Tm O O Tm", "tags": "10111101010011110011001101001001100010001001010101010111000000010100100111211111222121211122212122222212121112221111221211211111212212222222111211111111111111111111", "positions_angstrom": [[1.461, 1.772, 10.204], [8.316, 8.392, 5.573], [8.994, 4.591, 13.223], [2.311, 9.071, 11.543], [2.837, 1.968, 11.12], [6.814, 3.14, 12.529], [6.318, 6.711, 5.394], [9.808, 0.706, 13.904], [1.421, 1.264, 5.648], [6.681, 1.154, 10.168], [6.534, 1.057, 6.073], [5.37, 5.598, 6.086], [2.52, 1.005, 12.486], [4.234, 5.354, 9.869], [7.512, 7.22, 13.059], [9.801, 10.215, 15.229], [9.181, 1.003, 5.714], [1.27, 0.757, 8.945], [7.437, 7.217, 14.674], [4.385, 7.624, 12.528], [0.269, 9.429, 5.849], [5.67, 9.144, 5.881], [4.65, 7.022, 15.741], [2.89, 7.455, 9.313], [2.613, 5.385, 7.689], [6.79, 5.812, 12.593], [7.86, 4.992, 8.251], [8.038, 2.604, 7.431], [7.376, 4.43, 13.318], [3.978, 0.631, 5.849], [2.709, 4.539, 6.305], [8.977, 6.209, 10.099], [1.823, 8.399, 10.11], [3.137, 3.019, 6.602], [5.168, 0.045, 8.147], [8.206, 8.943, 8.473], [1.284, 9.714, 9.365], [0.126, 0.5, 6.232], [1.202, 4.577, 5.713], [2.591, 0.856, 8.018], [3.041, 3.373, 11.895], [9.595, 8.329, 7.895], [6.825, 8.054, 6.156], [5.143, 9.491, 10.557], [2.78, 1.459, 6.517], [4.077, 1.383, 10.294], [8.992, 4.563, 5.911], [9.362, 7.59, 10.759], [10.44, 6.802, 5.921], [5.068, 10.061, 13.193], [10.389, 5.257, 6.394], [1.709, 10.064, 12.654], [3.793, 6.082, 8.53], [9.078, 7.337, 12.402], [9.221, 3.632, 10.049], [5.298, 8.906, 12.064], [3.939, 5.173, 5.417], [8.042, 10.459, 7.908], [7.034, 8.044, 7.785], [0.086, 0.824, 7.844], [4.993, 6.322, 7.487], [9.786, 8.22, 6.279], [7.77, 4.099, 6.901], [8.452, 8.786, 10.085], [9.235, 4.966, 9.12], [5.314, 0.421, 9.755], [6.305, 4.276, 6.242], [5.329, 0.082, 6.524], [0.486, 3.185, 15.545], [7.97, 1.132, 6.796], [10.423, 5.112, 8.028], [0.441, 7.694, 10.563], [7.342, 7.099, 19.815], [10.054, 3.516, 19.962], [5.938, 7.171, 23.551], [7.396, 3.92, 19.44], [5.582, 0.205, 19.693], [10.276, 1.815, 17.911], [4.904, 8.808, 17.874], [4.622, 2.661, 14.511], [8.7, 1.919, 21.789], [1.98, 8.916, 23.178], [4.566, 0.168, 22.078], [2.486, 8.294, 16.472], [9.814, 3.67, 22.078], [6.138, 5.476, 19.395], [5.978, 5.414, 21.595], [10.183, 7.26, 19.978], [0.088, 7.093, 14.937], [7.424, 5.875, 17.54], [8.379, 7.166, 23.604], [3.128, 0.167, 23.602], [3.451, 5.418, 21.79], [7.558, 9.221, 18.156], [0.687, 7.169, 23.55], [4.837, 3.772, 19.92], [5.938, 3.667, 23.553], [0.73, 8.916, 21.593], [3.128, 3.667, 23.606], [1.979, 5.417, 23.178], [8.379, 0.167, 23.602], [7.232, 8.916, 23.179], [2.083, 0.153, 19.263], [1.98, 1.915, 23.178], [2.131, 7.428, 19.246], [0.728, 5.418, 21.592], [10.046, 0.094, 19.985], [0.922, 9.054, 19.503], [1.677, 5.977, 12.34], [3.451, 1.918, 21.789], [8.702, 8.916, 21.789], [8.699, 5.418, 21.788], [9.04, 3.5, 18.219], [7.696, 1.767, 18.29], [2.016, 3.499, 19.314], [2.337, 5.502, 17.719], [8.379, 3.669, 23.605], [5.978, 1.909, 21.596], [0.714, 8.711, 15.733], [0.728, 1.908, 21.594], [6.145, 2.212, 19.501], [10.371, 8.887, 17.613], [7.231, 1.915, 23.18], [3.604, 7.11, 17.781], [5.534, 0.199, 17.228], [1.071, 5.488, 19.354], [0.926, 1.766, 19.525], [6.336, 5.986, 15.921], [4.565, 3.668, 22.082], [6.127, 8.715, 19.512], [3.128, 7.167, 23.603], [5.979, 8.915, 21.595], [4.754, 7.094, 19.816], [9.816, 0.168, 22.076], [7.231, 5.417, 23.18], [3.451, 8.917, 21.788], [0.688, 3.669, 23.547], [4.566, 7.169, 22.079], [5.938, 0.168, 23.551], [0.687, 0.168, 23.55], [0.132, 10.455, 12.662], [0.14, 5.754, 13.48], [1.946, 2.828, 16.228], [9.816, 7.168, 22.076], [4.922, 2.018, 17.86], [1.966, 9.46, 14.139], [3.96, 8.762, 14.733], [6.848, 8.456, 12.295], [10.015, 5.393, 18.172], [6.097, 1.266, 14.163], [9.611, 3.589, 16.216], [8.117, 2.238, 11.174], [1.093, 4.293, 14.458], [0.311, 1.92, 14.432], [3.644, 5.634, 11.803], [6.803, 4.415, 14.841], [8.426, 1.172, 13.236], [3.42, 3.633, 17.751], [8.834, 0.239, 17.312], [4.425, 0.065, 15.678], [2.723, 2.638, 14.053], [7.053, 0.554, 15.981], [4.949, 5.369, 17.669], [8.85, 7.268, 18.333]]}, "structure_after_r2SCAN": {"cell_angstrom": [10.5, 10.5, 29.0], "elements": "O O O O Si O O Si O O O Si O O Si O O Si O O O O O O O O O O Si O Si O Si O O Si O Si O O O O Si O Si O O Si O O Si Si Si O O Si O O O O O Si Si O Si Si O Si Si Si O O O O O O O O O O O Hf Hf O Hf Hf O O O O O O O O O O O O O Hf O Hf O Hf O O O Hf O O O O Hf O O O O O Hf O Hf O Hf Hf Hf Hf Hf Hf Hf Hf O O O Hf Hf O O Hf O O O Hf O Hf O O Tm O O Tm O Tm O O Tm O O Tm Tm O Tm O O Tm", "tags": "10111101010011110011001101001001100010001001010101010111000000010100100111211111222121211122212122222212121112221111221211211111212212222222111211111111111111111111", "positions_angstrom": [[1.495, 1.779, 10.195], [8.316, 8.392, 5.573], [9.251, 4.48, 12.959], [2.502, 8.933, 11.393], [2.922, 1.924, 11.039], [7.033, 3.042, 12.377], [6.318, 6.711, 5.394], [10.034, 0.542, 13.696], [1.421, 1.264, 5.648], [6.749, 1.061, 10.144], [6.534, 1.057, 6.073], [5.37, 5.598, 6.086], [2.702, 0.882, 12.348], [4.258, 5.364, 9.867], [7.713, 7.153, 12.941], [10.048, 10.027, 14.984], [9.181, 1.003, 5.714], [1.27, 0.757, 8.945], [7.649, 7.173, 14.549], [4.584, 7.61, 12.504], [0.269, 9.429, 5.849], [5.67, 9.144, 5.881], [4.862, 6.809, 15.436], [2.964, 7.49, 9.124], [2.613, 5.385, 7.689], [7.005, 5.732, 12.48], [7.86, 4.992, 8.251], [8.038, 2.604, 7.431], [7.648, 4.336, 13.121], [3.978, 0.631, 5.849], [2.709, 4.539, 6.305], [8.962, 6.224, 10.068], [1.899, 8.355, 9.981], [3.137, 3.019, 6.602], [5.168, 0.045, 8.147], [8.206, 8.943, 8.473], [1.287, 9.717, 9.372], [0.126, 0.5, 6.232], [1.202, 4.577, 5.713], [2.591, 0.856, 8.018], [3.183, 3.292, 11.844], [9.595, 8.329, 7.895], [6.825, 8.054, 6.156], [5.246, 9.392, 10.447], [2.78, 1.459, 6.517], [4.145, 1.337, 10.207], [8.992, 4.563, 5.911], [9.472, 7.584, 10.685], [10.44, 6.802, 5.921], [5.33, 10.056, 13.027], [10.389, 5.257, 6.394], [1.923, 9.936, 12.49], [3.793, 6.082, 8.53], [9.282, 7.304, 12.336], [9.31, 3.618, 9.994], [5.495, 8.854, 11.952], [3.939, 5.173, 5.417], [8.042, 10.459, 7.908], [7.034, 8.044, 7.785], [0.086, 0.824, 7.844], [4.993, 6.322, 7.487], [9.786, 8.22, 6.279], [7.77, 4.099, 6.901], [8.563, 8.818, 10.069], [9.235, 4.966, 9.12], [5.375, 0.363, 9.727], [6.305, 4.276, 6.242], [5.329, 0.082, 6.524], [0.704, 3.041, 15.306], [7.97, 1.132, 6.796], [10.423, 5.112, 8.028], [0.545, 7.591, 10.414], [7.705, 7.022, 19.505], [10.461, 3.467, 19.634], [6.355, 7.089, 23.219], [7.771, 3.823, 19.184], [5.896, 0.102, 19.363], [10.609, 1.76, 17.59], [5.285, 8.667, 17.487], [4.886, 2.719, 14.438], [9.118, 1.837, 21.457], [2.398, 8.834, 22.845], [4.984, 0.086, 21.746], [2.785, 8.203, 16.25], [10.232, 3.587, 21.746], [6.521, 5.38, 19.095], [6.396, 5.332, 21.263], [10.554, 7.162, 19.648], [0.342, 6.916, 14.819], [7.769, 5.718, 17.272], [8.797, 7.083, 23.271], [3.545, 0.085, 23.27], [3.869, 5.336, 21.458], [7.895, 9.132, 17.853], [1.104, 7.087, 23.217], [5.218, 3.695, 19.605], [6.355, 3.585, 23.221], [1.148, 8.833, 21.26], [3.546, 3.585, 23.273], [2.397, 5.335, 22.845], [8.797, 0.084, 23.269], [7.65, 8.834, 22.846], [2.439, 0.062, 18.86], [2.398, 1.833, 22.845], [2.495, 7.319, 18.962], [1.146, 5.336, 21.259], [10.434, 0.017, 19.652], [1.303, 8.958, 19.178], [1.923, 5.971, 12.236], [3.868, 1.836, 21.457], [9.12, 8.834, 21.456], [9.117, 5.336, 21.455], [9.365, 3.431, 17.929], [8.047, 1.666, 18.018], [2.411, 3.384, 18.989], [2.685, 5.393, 17.406], [8.796, 3.586, 23.273], [6.396, 1.827, 21.263], [1.006, 8.566, 15.5], [1.145, 1.826, 21.261], [6.505, 2.129, 19.195], [10.687, 8.805, 17.353], [7.648, 1.833, 22.847], [3.934, 6.986, 17.502], [5.882, 0.114, 16.963], [1.421, 5.361, 19.034], [1.3, 1.677, 19.178], [6.588, 5.829, 15.705], [4.983, 3.586, 21.749], [6.473, 8.612, 19.182], [3.546, 7.085, 23.271], [6.396, 8.833, 21.263], [5.121, 7.002, 19.489], [10.234, 0.086, 21.744], [7.649, 5.335, 22.847], [3.868, 8.835, 21.456], [1.105, 3.587, 23.215], [4.984, 7.087, 21.746], [6.356, 0.086, 23.219], [1.105, 0.085, 23.217], [0.339, 10.284, 12.453], [0.385, 5.634, 13.319], [2.162, 2.705, 16.017], [10.234, 7.086, 21.744], [5.307, 1.955, 17.562], [2.233, 9.358, 13.966], [4.257, 8.689, 14.601], [7.028, 8.349, 12.139], [10.386, 5.292, 17.831], [6.366, 1.276, 13.989], [9.812, 3.496, 15.906], [8.316, 2.081, 11.026], [1.334, 4.12, 14.205], [0.531, 1.746, 14.237], [3.897, 5.541, 11.857], [7.156, 4.277, 14.667], [8.656, 1.039, 13.047], [3.787, 3.528, 17.401], [9.185, 0.141, 17.047], [4.716, 0.09, 15.449], [2.998, 2.445, 13.959], [7.383, 0.482, 15.717], [5.298, 5.254, 17.386], [9.202, 7.162, 18.009]]}, "notes_on_the_results": {"known_limit": "Where our DFT code holds a lanthanide's 4f shell in the core, it uses pslibrary's PAW files with an added f projector. That projector was set by agreement with VASP, so a repeat in VASP isn't wholly independent. "}, "run_times": ["melt and quench of 2 cells with the learned potential PET-MAD, 64 runs (164 atoms): 2,026 to 4,630 s each on 4 vCPUs (AMD EPYC, Intel Xeon).", "r²SCAN relaxation in our DFT code, 127 runs (164 atoms): 117 to 1,345 s each on 16 vCPUs (AMD EPYC, Intel Xeon).", "HSE06 single point in our DFT code, 4 runs (164 atoms): 503 to 930 s each on 16 vCPUs (AMD EPYC, Intel Xeon)."]}